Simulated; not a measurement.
{"formula": "TiCu5Zn2", "space_group": "I4/mmm", "property": "orbital make-up of the electronic states", "method": {"name": "r²SCAN, with Löwdin's projections of the states", "program": "our DFT code", "known_error": "In our tests on 61 crystals, our DFT code and VASP agreed within 0.05 eV on a centre and 1 point on a share nine times in ten, but another choice of orbitals often changes a share by 10 to 60% of itself, and typically moves a centre by 0.1 eV, or by 0.3 for an early metal's d and 0.7 for a metal's p."}, "notes": ["Our DFT code projects the states on free atoms' orbitals, made orthogonal by Löwdin's method, and our own script averages over energy, so counts and shares are approximate.", "A shell's centre is the mean energy of the middle 80% of its filled states, over all its element's atoms, and its marks are the means around their 10% and 90% points. Its count includes its share of the bonds, so a formally empty shell has one too.", "In our tests against measurement (in arXiv:1505.05245 and arXiv:2007.11150), r²SCAN put the d states of Zn and Cd 1.6 to 3.2 eV too high.", "Energies are from the Fermi level, and states are counted down to −12 eV, or −17 for Ti 3d and Zn 3d. A shell may have gaps between its marks, so its centre is a mean and needn't be a level. Weight in a distant band can pull a mark far out, and the centre too.", "Densities of states are of both spins, and are converged to about 5%, except beside narrow peaks and in dips. Those at the Fermi level are averaged over about 0.1 eV, so beside a steep edge they take in its tail.", "The rest of the states lies in shells that aren't named, such as most elements' outer s, or in no orbital, as between the atoms. Most metals' empty p shells aren't projected on, so their neighbours' counts and shares take in part of that weight."], "values": {"filled_shells": {"Ti 3d": {"electrons_per_atom": 3.1, "centre_eV": -2.06, "lower_mark_eV": -4.8, "upper_mark_eV": -0.2}, "Cu 3d": {"electrons_per_atom": 9.7, "centre_eV": -3.36, "lower_mark_eV": -4.5, "upper_mark_eV": -2.2}, "Zn 3d": {"electrons_per_atom": 10.0, "centre_eV": -7.7, "lower_mark_eV": -8.0, "upper_mark_eV": -7.1}}, "states_at_the_fermi_level_per_eV_per_atom": 0.3, "mean_states_per_eV_per_atom_in_ranges_from_the_fermi_level": {"−1.5 to 0 eV": 0.48, "−0.3 to 0 eV": 0.37, "0 to 0.3 eV": 0.3, "0 to 1.5 eV": 0.45}, "shares_at_the_fermi_level_percent": {"Ti 3d": 48, "Cu 3d": 16, "the rest": 36}, "states_at_the_fermi_level_per_eV_per_atom_of_its_element": {"Ti 3d": 1.17, "Cu 3d": 0.076, "Zn 3d": 0.005}}, "structure": {"cell": {"a": 4.184, "c": 11.481}, "sites": [["Ti", "2a", 0, 0, 0], ["Cu", "2b", 0, 0, 0.5], ["Cu", "8g", 0, 0.5, 0.1272], ["Zn", "4e", 0, 0, 0.2539]], "relaxed_in": "r²SCAN", "starting_structure": "a calculated one from the Alexandria database"}, "ground_state": {"method": "r²SCAN", "program": "our DFT code", "energy_above_hull_meV_per_atom": 58, "magnetic_order": "none"}, "notes_on_the_results": {"notes": ["Within 1.5 eV of the Fermi level the density of states, per eV and atom and averaged over about 0.1 eV, is highest (0.89) at the upper end of that range. Within 1.5 eV of the Fermi level it is lowest (0.28) at +0.10 eV."]}, "run_times": {"this_property": ["Our DFT code, r²SCAN single point with density of states (8 atoms, 9×9×9 k-mesh, 17×17×17 k-mesh for the density of states): 17 s on 16 vCPUs (AMD EPYC)."]}}